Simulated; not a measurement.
{"formula": "Zr2Pt2AlSb", "space_group": "I-42d", "property": "dielectric response", "method": {"name": "r²SCAN perturbation theory, at 0 K", "program": "dft"}, "notes": ["In our tests on crystals that have gaps under 1.5 eV and no Pb or Bi, the electronic permittivity was up to 40% off.", "The indices and the reflectance, at normal incidence, hold well below the gap and above the vibrations, and the polarisability is by Clausius and Mossotti's relation. A single permittivity is a mean over directions, and the single index and the reflectance follow from the mean electronic permittivity. The principal indices are listed lowest first, and the birefringence is their spread.", "Tensors have x along a and y in the plane of a and b, and a Born tensor is that of the atom at its site's listed position, with a row for each direction of the field.", "The listed frequencies are harmonic, at Γ and transverse, with each degenerate set given once. Stability away from Γ wasn't calculated.", "The static permittivity is for a cell that keeps its shape, so it leaves out any part from a piezoelectric strain.", "The values leave out spin–orbit coupling.", "The remaining notes are on the crystal's structure and ground state.", "In an intermetallic compound, boride, carbide or silicide of a transition metal, the gap in r²SCAN can be too wide as well as too narrow.", "With spin–orbit coupling a gap in r²SCAN is usually too narrow, so it needn't be nearer the real one than the gap without."], "caution": "Some of these results are doubtful; see the notes after them.", "values": {"static_permittivity": 20.2, "electronic_permittivity": 15.8, "ionic_permittivity": 4.41, "refractive_index": 3.98, "principal_refractive_indices": [3.973, 3.973, 3.992], "birefringence": 0.019, "reflectance_below_the_gap": 0.358, "electronic_polarisability_Å3_per_formula_unit": 24.8, "static_permittivity_tensor": [[20.2, 0, 0], [0, 20.2, 0], [0, 0, 20.4]], "electronic_permittivity_tensor": [[15.8, 0, 0], [0, 15.8, 0], [0, 0, 15.9]], "born_charges_e": [{"site": "Zr", "mean": 2.61, "tensor": [[2.9, 0.42, 0], [0.44, 2.34, 0], [0, 0, 2.59]]}, {"site": "Pt", "mean": -3.87, "tensor": [[-3.91, 0, 0], [0, -3.87, -0.25], [0, -0.56, -3.83]]}, {"site": "Al", "mean": 1.61, "tensor": [[1.67, 0.2, 0], [-0.2, 1.67, 0], [0, 0, 1.48]]}, {"site": "Sb", "mean": 0.92, "tensor": [[0.87, -0.25, 0], [0.25, 0.87, 0], [0, 0, 1.02]]}], "infrared_active_frequencies_cm-1": [98, 102, 119, 122, 139, 162, 163, 183, 194, 214, 227, 281, 281, 298], "permittivity_that_each_adds": [0.1, 0.03, 0.27, 0.0, 0.07, 0.04, 0.04, 2.07, 1.12, 0.29, 0.08, 0.11, 0.05, 0.13], "other_optical_frequencies_cm-1": [109, 114, 114, 136, 145, 192, 202, 204, 307], "highest_polar_longitudinal_frequency_cm-1": 301}, "structure": {"cell": {"a": 6.3, "c": 12.602}, "sites": [["Zr", "8c", 0, 0, 0.2459], ["Pt", "8d", 0.2382, 0.25, 0.125], ["Al", "4a", 0, 0, 0], ["Sb", "4b", 0, 0, 0.5]], "relaxed_in": "r²SCAN", "starting_structure": "a calculated one from the Open Quantum Materials Database"}, "ground_state": {"method": "r²SCAN", "program": "dft", "energy_above_hull_meV_per_atom": 0, "magnetic_order": "none"}, "notes_on_the_results": {"notes": ["The k-mesh may be coarse for the vibrations. It wasn't refined further, since a small error in their forces would change the static permittivity by under 4%.", "The least direct gap is only 1.23 eV in r²SCAN, whose gaps are usually too narrow, so the electronic permittivity and the figures that grow with it may be too large. In our tests r²SCAN's ε∞ was 7% above measurement in GaAs, but 29% in Cu₂O, whose band edge has d states.", "Of the 4.41 that the ions add to the mean permittivity, 2.07 comes from the vibration at 183 cm⁻¹ (kinetic energy 42% Zr, 38% Pt and 13% Sb) and 1.12 from that at 194 cm⁻¹ (63% Zr and 31% Pt). The lowest vibration that adds 0.1 or more is at 98 cm⁻¹ (79% Pt and 11% Sb), and adds 0.10. The polar vibrations' mean frequency, weighted by what each adds and taken over inverse squares, is 176 cm⁻¹.", "The lowest optical vibration's kinetic energy is 79% Pt and 11% Sb, and the highest one's 81% Al and 18% Zr."], "on_the_method": {"known_error": "In our tests against measurements, in r²SCAN, electronic permittivities over 5, in transition metals' compounds, were typically 16% too high (12 crystals), and static ones from 20 to 40 were 16% off (20, mostly measured at room temperature)."}}, "run_times": {"this_property": ["r²SCAN DFPT Γ-point phonons, permittivity and Born charges with their ground state (12 atoms, 5×5×5 k-mesh, further k-points of its own for the field's response): 52 s on 16 vCPUs (AMD EPYC)."]}}